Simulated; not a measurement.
{"formula": "CeNF", "space_group": "R-3m", "property": "refractive index and optical absorption", "method": {"name": "r²SCAN by independent particles, moved to HSE06's gap, without excitons, local fields, phonons or spin–orbit coupling", "program": "dft", "known_error": "In our tests on 54 crystals with direct gaps over 1.2 eV, it missed the refractive index measured below the gap by 3% on average, while Abbe numbers were about a quarter too high, and absorption near the edge was often only half the measured."}, "notes": ["r²SCAN misplaces the f levels of Ce, so the transitions from or to them are unreliable.", "The onsets share the error of HSE06's gap. In our three tests on gaps that end in an empty f level, HSE06 without spin–orbit coupling lay 0 to 1.1 eV above the measured optical gap.", "Coordinates of k are in the reciprocal axes of the conventional cell.", "The remaining notes are on the crystal's structure and ground state.", "The gap in r²SCAN is typically 20 to 30% too narrow, by our tests."], "caution": "Some of these results are doubtful; see the notes after them.", "values": {"refractive_index_at_long_wavelengths": 2.65, "electronic_permittivity": 7.0, "refractive_index_at_589_nm": 3.27, "refractive_index_at_589_nm_by_polarisation": {"across c": 3.34, "along c": 3.12}, "birefringence_at_long_wavelengths": 0.156, "birefringence_at_589_nm": 0.219, "abbe_number": null, "onset_of_direct_absorption_at_1_per_μm_eV": 2.24, "onset_above_band_gap_eV": 0.14, "onset_of_direct_absorption_at_10_per_μm_eV": 2.31, "direct_absorption_at_589_nm_per_μm": 0, "efficiency_of_an_ideal_solar_cell_0.5_μm_thick_by_direct_absorption_percent": 17.2}, "structure": {"cell": {"a": 3.888, "c": 19.833}, "sites": [["Ce", "6c", 0, 0, 0.239], ["N", "6c", 0, 0, 0.1243], ["F", "6c", 0, 0, 0.3696]], "relaxed_in": "r²SCAN", "starting_structure": "a calculated one from the Alexandria database"}, "ground_state": {"method": "r²SCAN", "program": "dft", "energy_above_hull_meV_per_atom": 17, "magnetic_order": "none"}, "notes_on_the_results": {"notes": ["Every transition is moved up by 1.00 eV, which makes the least direct gap 2.17 eV, as in HSE06. The band gap in HSE06 is 2.10 eV, and without phonons nothing is absorbed between the two.", "The transition across r²SCAN's least direct gap, at a point near k = (0.33, 0.33, 0.25), is weak: its Kane energy 2|p|²/m is 0.01 eV, as a mean over polarisations (0.00 across c and 0.03 along c). No transition at that point up to 3.0 eV higher has a mean Kane energy of 1 eV.", "The polarisations' onsets lie close together: their spread, from where one reaches 1 per μm to where all do, is 0.08 eV.", "Up to 9 eV, the mean ε₂, smoothed by 0.1 eV, has peaks of 6.1 at 2.5 eV, 12 at 3.2 eV and 5.8 at 8.0 eV.", "The mean index rises by 0.1392 from 656 to 486 nm, for an Abbe number of 16.3, which doesn't count, since the crystal absorbs at or near those wavelengths.", "Sunlight (AM1.5G) offers 12.5 mA/cm² above the band gap of 2.10 eV, of which a film 500 nm thick on a mirror, with no reflection at its front, absorbs 10.4 by direct transitions. With only the radiative loss of a perfect absorber with that gap, a film's efficiency would be 17.2%.", "Spin–orbit coupling, which is left out, narrows the band gap by 0.07 eV, and may move the onsets by as much. The absorption at 589 nm could then be much stronger.", "The remaining notes are on the crystal's structure and ground state.", "The crystal lies 17 meV per atom above another structure of this formula, one from Alexandria in space group P4/nmm."]}, "run_times": {"this_property": ["HSE06 single point with band energies (6 atoms, 196 k-points, bands at 3 k-points): 77 s on 16 vCPUs (Intel Xeon).", "r²SCAN single point with independent-particle optics (6 atoms, 196 k-points, 68 bands, k·p interpolation between the k-points): 24 s on 4 vCPUs (Intel Xeon).", "r²SCAN single point with independent-particle optics (6 atoms, 196 k-points, 1 k-point for the optics, 33 empty bands): 17 s on 4 vCPUs (Intel Xeon).", "Together these used 23 vCPU-minutes."]}}